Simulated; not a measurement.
{"formula": "Ba3Pd2Ag4", "space_group": "C2/m", "property": "orbital make-up of the electronic states", "method": {"name": "r²SCAN, with Löwdin's projections of the states", "program": "our DFT code", "known_error": "In our tests on 61 crystals, our DFT code and VASP agreed within 0.05 eV on a centre and 1 point on a share nine times in ten, but another choice of orbitals often changes a share by 10 to 60% of itself, and typically moves a centre by 0.1 eV, or by 0.3 for an early metal's d and 0.7 for a metal's p."}, "notes": ["Our DFT code projects the states on free atoms' orbitals, made orthogonal by Löwdin's method, and our own script averages over energy, so counts and shares are approximate.", "A shell's centre is the mean energy of the middle 80% of its filled states, over all its element's atoms, and its marks are the means around their 10% and 90% points. Its count includes its share of the bonds, so a formally empty shell has one too.", "Energies are from the Fermi level, and states are counted down to −12 eV, or −17 for Ba 5p. A shell may have gaps between its marks, so its centre is a mean and needn't be a level. Weight in a distant band can pull a mark far out, and the centre too.", "Densities of states are of both spins, and are converged to about 5%, except beside narrow peaks and in dips. Those at the Fermi level are averaged over about 0.1 eV, so beside a steep edge they take in its tail.", "The empty d shell of Ba is projected on for the shares, and not for the counts.", "The d shell of Ba is wide enough to take in part of the neighbours' states, so its weight at the Fermi level can be too high.", "These states are calculated without spin–orbit coupling, which would split Ba 5p."], "caution": "Some of these results are doubtful; see the notes after them.", "structure": {"cell": {"a": 12.017, "b": 4.738, "c": 9.294, "beta": 105.8}, "sites": [["Ba", "2a", 0, 0, 0], ["Ba", "4i", 0.3281, 0, 0.3425], ["Pd", "4i", 0.3926, 0, 0.7237], ["Ag", "4i", 0.0497, 0, 0.3821], ["Ag", "4i", 0.2782, 0, 0.9399]], "relaxed_in": "r²SCAN", "starting_structure": "a calculated one from the Alexandria database"}, "values": {"filled_shells": {"Ba 5p": {"electrons_per_atom": 6.0, "centre_eV": -13.82, "lower_mark_eV": -14.0, "upper_mark_eV": -13.7}, "Pd 4d": {"electrons_per_atom": 9.7, "centre_eV": -2.15, "lower_mark_eV": -3.4, "upper_mark_eV": -1.7}, "Ag 4d": {"electrons_per_atom": 9.9, "centre_eV": -4.77, "lower_mark_eV": -5.4, "upper_mark_eV": -3.9}}, "states_at_the_fermi_level_per_eV_per_atom": 0.34, "mean_states_per_eV_per_atom_in_ranges_from_the_fermi_level": {"−1.5 to 0 eV": 0.35, "−0.3 to 0 eV": 0.32, "0 to 0.3 eV": 0.36, "0 to 1.5 eV": 0.5}, "shares_at_the_fermi_level_percent": {"Ba 5d": 43, "Pd 4d": 9, "Ag 4d": 4, "the rest": 44}, "states_at_the_fermi_level_per_eV_per_atom_of_its_element": {"Ba 5d": 0.45, "Pd 4d": 0.14, "Ag 4d": 0.031}}, "ground_state": {"method": "r²SCAN", "program": "our DFT code", "energy_above_hull_meV_per_atom": 33, "magnetic_order": "none"}, "notes_on_the_results": {"notes": ["Within 1.5 eV of the Fermi level the density of states, per eV and atom and averaged over about 0.1 eV, is highest (0.75) at the upper end of that range. Within 1.5 eV of the Fermi level it is lowest (0.24) at −1.25 eV.", "The rest of the states lies in shells that aren't named, such as most elements' outer s, or in no orbital, as between the atoms. At the Fermi level it is so large that the named shells are a poor description. Most metals' empty p shells aren't projected on, so their neighbours' counts and shares take in part of that weight."]}, "run_times": {"this_property": ["Our DFT code, r²SCAN single point with density of states, 2 runs (9 atoms, 256 k-points, 1,800-point k-mesh for the density of states): 61 to 73 s each on 16 vCPUs (AMD EPYC).", "Of these, the runs added for the analysis of the shells (methods run: r²SCAN) used 16 vCPU-minutes.", "Of these, the runs added for the analysis of the Fermi level (methods run: r²SCAN) used 19 vCPU-minutes.", "A calculation may also rest on runs that weren't added for it."]}}